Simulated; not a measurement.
{"formula": "YPd7P2", "space_group": "I4/mmm", "property": "orbital make-up of the electronic states", "method": {"name": "r²SCAN, with Löwdin's projections of the states", "program": "our DFT code", "known_error": "In our tests on 61 crystals, our DFT code and VASP agreed within 0.05 eV on a centre and 1 point on a share nine times in ten, but another choice of orbitals often changes a share by 10 to 60% of itself, and typically moves a centre by 0.1 eV, or by 0.3 for an early metal's d and 0.7 for a metal's p."}, "notes": ["Our DFT code projects the states on free atoms' orbitals, made orthogonal by Löwdin's method, and our own script averages over energy, so counts and shares are approximate.", "A shell's centre is the mean energy of the middle 80% of its filled states, over all its element's atoms, and its marks are the means around their 10% and 90% points. Its count includes its share of the bonds, so a formally empty shell has one too.", "Energies are from the Fermi level, and states are counted down to −12 eV, or −17 for Y 4d and P 3p. A shell may have gaps between its marks, so its centre is a mean and needn't be a level. Weight in a distant band can pull a mark far out, and the centre too.", "Densities of states are of both spins, and are converged to about 5%, except beside narrow peaks and in dips. Those at the Fermi level are averaged over about 0.1 eV, so beside a steep edge they take in its tail.", "The rest of the states lies in shells that aren't named, such as most elements' outer s, or in no orbital, as between the atoms. Most metals' empty p shells aren't projected on, so their neighbours' counts and shares take in part of that weight.", "The d shell of Y is wide enough to take in part of the neighbours' states, so its weight in the filled states and at the Fermi level can be too high."], "structure": {"cell": {"a": 4.018, "c": 19.823}, "sites": [["Y", "2a", 0, 0, 0], ["Pd", "2b", 0, 0, 0.5], ["Pd", "4d", 0, 0.5, 0.25], ["Pd", "8g", 0, 0.5, 0.1087], ["P", "4e", 0, 0, 0.3252]], "relaxed_in": "r²SCAN", "starting_structure": "a calculated one from the Alexandria database"}, "values": {"filled_shells": {"Y 4d": {"electrons_per_atom": 2.0, "centre_eV": -3.19, "lower_mark_eV": -5.0, "upper_mark_eV": -0.9}, "Pd 4d": {"electrons_per_atom": 9.2, "centre_eV": -3.51, "lower_mark_eV": -5.5, "upper_mark_eV": -1.9}, "P 3p": {"electrons_per_atom": 3.5, "centre_eV": -5.39, "lower_mark_eV": -7.0, "upper_mark_eV": -1.1}}, "states_at_the_fermi_level_per_eV_per_atom": 0.44, "mean_states_per_eV_per_atom_in_ranges_from_the_fermi_level": {"−1.5 to 0 eV": 0.4, "−0.3 to 0 eV": 0.41, "0 to 0.3 eV": 0.4, "0 to 1.5 eV": 0.35}, "shares_at_the_fermi_level_percent": {"Pd 4d": 47, "P 3p": 26, "Y 4d": 6, "the rest": 21}, "states_at_the_fermi_level_per_eV_per_atom_of_its_element": {"Y 4d": 0.24, "Pd 4d": 0.3, "P 3p": 0.57}}, "ground_state": {"method": "r²SCAN", "program": "our DFT code", "energy_above_hull_meV_per_atom": 63, "magnetic_order": "none"}, "notes_on_the_results": {"notes": ["Within 1.5 eV of the Fermi level the density of states, per eV and atom and averaged over about 0.1 eV, is highest (0.69) at the lower end of that range. Within 1.5 eV of the Fermi level it is lowest (0.24) at +1.10 eV."]}, "run_times": {"this_property": ["Our DFT code, r²SCAN single point with density of states (10 atoms, 9×9×9 k-mesh, 17×17×17 k-mesh for the density of states): 20 s on 16 vCPUs (AMD EPYC)."]}}